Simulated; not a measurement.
{"formula": "La5Sc4Sn4", "space_group": "I4/m", "property": "electric field gradients and quadrupole couplings", "method": {"name": "r²SCAN", "program": "dft", "known_error": "In our tests on 74 crystals, none a known magnet or with a U, 83 quadrupole couplings lay typically 10% from the measured ones, but small ones can be far off, and in four salts with nearly degenerate d orbitals Fe's Mössbauer splittings were mostly 1.6 to 3 times too large."}, "notes": ["The gradients are for atoms at rest. Vzz is the tensor's principal value of largest size. A coupling is the size of eQVzz/h, for the isotope's tabulated quadrupole moment Q (Stone, IAEA, INDC(NDS)-0833, 2021). A site's number counts its element's sites in the structure's order.", "Spin–orbit coupling is left out, which can move the gradients at and beside Sn. In our tests it moved some heavy elements' by next to nothing, and Bi's in Bi₂Se₃ by over half.", "The gradients are those of the magnetic state, whose order, uneven filling of the orbitals or slight distortion can give a site a gradient or an asymmetry that the structure's symmetry forbids. Where it makes a site's atoms differ, the largest is given. An NQR line leaves out the hyperfine field of that order, which would split it.", "The remaining notes are on the crystal's structure and ground state.", "r²SCAN can give a metal moments that are too large, or that the real one lacks, and can choose the wrong order."], "caution": "Some of these results are doubtful; see the notes after them.", "values": {"sites": {"La1": {"Vzz_1e21_V_per_m2": 8.47, "asymmetry": 0.0, "isotope": "139La", "quadrupole_coupling_size_MHz": 42.2, "highest_NQR_line_MHz": 9.04}, "La2": {"Vzz_1e21_V_per_m2": 7.02, "asymmetry": 0.61, "isotope": "139La", "quadrupole_coupling_size_MHz": 34.9, "highest_NQR_line_MHz": 7.2}, "Sc": {"Vzz_1e21_V_per_m2": -1.54, "asymmetry": 0.16, "Vzz_axis": "at right angles to c", "isotope": "45Sc", "quadrupole_coupling_size_MHz": 8.21, "highest_NQR_line_MHz": 1.76}, "Sn": {"Vzz_1e21_V_per_m2": -3.62, "asymmetry": 0.96}}}, "structure": {"cell": {"a": 13.219, "c": 4.549}, "sites": [["La", "2a", 0, 0, 0], ["La", "8h", 0.2939, 0.3683, 0], ["Sc", "8h", 0.0942, 0.5808, 0], ["Sn", "8h", 0.0589, 0.2503, 0]], "relaxed_in": "r²SCAN", "starting_structure": "a calculated one from the Alexandria database"}, "ground_state": {"method": "r²SCAN", "program": "dft", "energy_above_hull_meV_per_atom": 36, "magnetic_order": "ferromagnetic", "kind_of_order_is_decided_in_this_method": false}, "notes_on_the_results": {"notes": ["At La1, La2 and Sn, a coarser mesh of k-points may change the gradient by up to a quarter, or by 0.04 × 10²¹ V/m² where it is small.", "Where the asymmetry is near 1, Vzz's sign and axis say little.", "The remaining notes are on the crystal's structure and ground state.", "The magnetic order is undecided, since the lowest states are too close to rank with confidence."]}, "run_times": {"this_property": ["r²SCAN single point with electric field gradients, 2 runs (13 atoms, spin-polarised): 60 s (324 k-points) and 93 s (648 k-points) on 16 vCPUs (AMD EPYC)."]}}